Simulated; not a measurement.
{"series": "Binding of C₂H₃O₂⁻, to give Pd(II) with n × acetate, at a net charge of +2 − n", "what_changes": "the number of ligands, n", "about": "These values are gathered from the members' own records, and the series may have further members that aren't given here. A pair of members is compared in the methods that have both. The methods disagree on it if two put it in opposite orders, each by more than any stated margin, and it's otherwise too close to tell if one is within that margin. Signs are counted likewise. A percentage is null where the mean size is within the margin. Agreement between methods doesn't show that they're right.", "quantities": [{"quantity": "log₁₀ K of binding, with 12 outer waters", "methods_and_checks": ["Single points in def2-TZVPD and SMD water, with any CCSD(T) in a local approximation (DLPNO) and near its basis limit, on B3LYP-D4's structures and vibrations of the lowest forms that a learned potential proposed, at 25 °C. Any CCSD(T) has ωB97M-V's outer waters. All methods share their arrangements, which scatter by about 6 kJ/mol a solute, so small differences between members may be chance. Against 553 binding constants that were measured, or follow from measured constants, ωB97M-V's values with 12 outer waters were 2.5 powers of ten off on average (50% of their mean size), with a mean error of +1.8. The other methods' average misses were: PBE0-D3(BJ) 3.3, r²SCAN-D4 2.9, CCSD(T) 2.5 (on 131). Between like-charged cases that differ only in the ion or the ligand, the 2741 changes were off by 67% of their measured mean size, and 92% of the 1754 of a power of ten or more had the right sign. Within one oxidation state, the 2708 changes were off by 67% of their measured mean size, and 92% of the 1736 of a power of ten or more had the right sign. The check of ωB97M-V, whose marks were 2 powers of ten, 50% and 85%, was missed."], "members": [{"member": "n = 1", "note": "[Pd(H₂O)₄]²⁺ + C₂H₃O₂⁻ ⇌ [Pd(C₂H₃O₂)(H₂O)₃]⁺ + H₂O. Its record lists a doubt.", "ωB97M-V": 5.8, "PBE0-D3(BJ)": 7.1, "r²SCAN-D4": 7.0, "CCSD(T)": 7.2}, {"member": "n = 2", "note": "[Pd(C₂H₃O₂)(H₂O)₃]⁺ + C₂H₃O₂⁻ ⇌ [Pd(C₂H₃O₂)₂(H₂O)₂] + H₂O.", "ωB97M-V": 0.8, "PBE0-D3(BJ)": 1.0, "r²SCAN-D4": 0.4, "CCSD(T)": 1.3}], "agreement": {"margin": 0.5, "all methods": {"on_each_member's_sign": {"agree": 1, "disagree": 0, "too_close_to_tell": 1}, "on_each_pair's_order": {"agree": 1, "disagree": 0}}, "PBE0-D3(BJ) against ωB97M-V": {"on_each_member's_sign": {"agree": 2, "disagree": 0}, "on_each_pair's_order": {"agree": 1, "disagree": 0}, "mean_difference": 0.75, "mean_absolute_difference_as_percent_of_the_mean_size": 22.7, "mean_absolute_difference_in_changes_between_members_as_percent_of_their_mean_size": 22.0}, "r²SCAN-D4 against ωB97M-V": {"on_each_member's_sign": {"agree": 1, "disagree": 0, "too_close_to_tell": 1}, "on_each_pair's_order": {"agree": 1, "disagree": 0}, "mean_difference": 0.4, "mean_absolute_difference_as_percent_of_the_mean_size": 24.2, "mean_absolute_difference_in_changes_between_members_as_percent_of_their_mean_size": 32.0}, "CCSD(T) against ωB97M-V": {"on_each_member's_sign": {"agree": 2, "disagree": 0}, "on_each_pair's_order": {"agree": 1, "disagree": 0}, "mean_difference": 0.95, "mean_absolute_difference_as_percent_of_the_mean_size": 28.8, "mean_absolute_difference_in_changes_between_members_as_percent_of_their_mean_size": 18.0}}}, {"quantity": "log₁₀ K of binding, with no outer waters", "methods_and_checks": ["Single points in def2-TZVPD and SMD water, with any CCSD(T) in a local approximation (DLPNO) and near its basis limit, on B3LYP-D4's structures and vibrations of the lowest forms that a learned potential proposed, at 25 °C. Each species' form was chosen by ωB97M-V, allowing for outer waters, and so needn't be its lowest without them, or in another method. Against 553 binding constants that were measured, or follow from measured constants, ωB97M-V's values with no outer waters were 9.3 powers of ten off on average (185% of their mean size), with a mean error of +9.3. The other methods' average misses were: PBE0-D3(BJ) 10.0, r²SCAN-D4 10.1, LC-ωPBE-D3(BJ) 10.4, CCSD(T) 9.1 (on 188). Between like-charged cases that differ only in the ion or the ligand, the 2741 changes were off by 121% of their measured mean size, and 93% of the 1754 of a power of ten or more had the right sign. Within one oxidation state, the 2708 changes were off by 120% of their measured mean size, and 93% of the 1736 of a power of ten or more had the right sign. The check of ωB97M-V, whose marks were 2 powers of ten, 50% and 85%, was missed."], "members": [{"member": "n = 1", "note": "[Pd(H₂O)₄]²⁺ + C₂H₃O₂⁻ ⇌ [Pd(C₂H₃O₂)(H₂O)₃]⁺ + H₂O. Its record lists a doubt.", "ωB97M-V": 14.7, "PBE0-D3(BJ)": 16.1, "r²SCAN-D4": 17.5, "LC-ωPBE-D3(BJ)": 14.8, "CCSD(T)": 16.0}, {"member": "n = 2", "note": "[Pd(C₂H₃O₂)(H₂O)₃]⁺ + C₂H₃O₂⁻ ⇌ [Pd(C₂H₃O₂)₂(H₂O)₂] + H₂O.", "ωB97M-V": 10.4, "PBE0-D3(BJ)": 11.4, "r²SCAN-D4": 12.5, "LC-ωPBE-D3(BJ)": 10.5, "CCSD(T)": 10.9}], "agreement": {"margin": 0.5, "all methods": {"on_each_member's_sign": {"agree": 2, "disagree": 0}, "on_each_pair's_order": {"agree": 1, "disagree": 0}}, "PBE0-D3(BJ) against ωB97M-V": {"on_each_member's_sign": {"agree": 2, "disagree": 0}, "on_each_pair's_order": {"agree": 1, "disagree": 0}, "mean_difference": 1.2, "mean_absolute_difference_as_percent_of_the_mean_size": 9.6, "mean_absolute_difference_in_changes_between_members_as_percent_of_their_mean_size": 9.3}, "r²SCAN-D4 against ωB97M-V": {"on_each_member's_sign": {"agree": 2, "disagree": 0}, "on_each_pair's_order": {"agree": 1, "disagree": 0}, "mean_difference": 2.45, "mean_absolute_difference_as_percent_of_the_mean_size": 19.5, "mean_absolute_difference_in_changes_between_members_as_percent_of_their_mean_size": 16.3}, "LC-ωPBE-D3(BJ) against ωB97M-V": {"on_each_member's_sign": {"agree": 2, "disagree": 0}, "on_each_pair's_order": {"agree": 1, "disagree": 0}, "mean_difference": 0.1, "mean_absolute_difference_as_percent_of_the_mean_size": 0.8, "mean_absolute_difference_in_changes_between_members_as_percent_of_their_mean_size": 0.0}, "CCSD(T) against ωB97M-V": {"on_each_member's_sign": {"agree": 2, "disagree": 0}, "on_each_pair's_order": {"agree": 1, "disagree": 0}, "mean_difference": 0.9, "mean_absolute_difference_as_percent_of_the_mean_size": 7.2, "mean_absolute_difference_in_changes_between_members_as_percent_of_their_mean_size": 18.6}}}, {"quantity": "the product's shortest bond from the centre to that ligand, in Å", "methods_and_checks": ["B3LYP-D4 in C-PCM water, with no outer waters. Each species' form was chosen by ωB97M-V, allowing for outer waters, and so needn't be its lowest without them, or in another method."], "members": [{"member": "n = 1", "note": "In [Pd(C₂H₃O₂)(H₂O)₃]⁺.", "B3LYP-D4": 1.993}, {"member": "n = 2", "note": "In [Pd(C₂H₃O₂)₂(H₂O)₂].", "B3LYP-D4": 2.021}]}]}